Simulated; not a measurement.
{"formula": "Ba2AlRuO6", "space_group": "R-3m", "property": "relaxed structure and formation energy", "method": {"name": "r²SCAN", "program": "dft", "known_error": "On oxides and halides in our tests, it missed measured formation enthalpies by 0.07 eV per atom and volumes by 1% on average. Its competing phases and elements may have used any of our builds. Put on one zero, their energies agreed within 0.13 meV per atom in nine of ten, but about one magnetic run in fifty ended in another state."}, "notes": ["A learned potential took the relaxation's first steps, and DFT finished it. No distortion of lower symmetry was looked for, except any that an order of spins or orbitals brings, so the crystal may be unstable against one.", "The hull is built from a list of measured and predicted phases of these elements, in the same method. Most of those were relaxed by a learned potential and then loosely by DFT, which in a few left the potential's cell as it was.", "In our tests the cohesive energies of 22 transition metals missed by 0.4 eV per atom on average, and a compound carries its elements' errors in proportion.", "A label such as Ba1 counts that element's sites, in the structure's order.", "The formation energy is relative to bcc Ba, fcc Al, hcp Ru and O₂ molecules.", "The calculation leaves out spin–orbit coupling, which is strong on Ru, and can change or remove the moments, and with them the order and any gap.", "r²SCAN can choose the wrong magnetic order, or give one to a crystal that really has none."], "caution": "Some of these results are doubtful; see the notes after them.", "values": {"formation_energy_eV_per_atom": -2.559, "energy_above_hull_meV_per_atom": 0, "cohesive_energy_eV_per_atom": 5.66, "band_gap_eV": 1.31, "gap_is_direct": true, "least_direct_gap_eV": 1.31, "density_g_per_cm3": 6.35, "volume_Å3_per_atom": 13.05, "magnetic_order": "antiferromagnetic", "kind_of_order_is_decided_in_this_method": true, "net_moment_μB_per_formula_unit": 0.0, "dimensions_of_bonding": 3, "is_polar": false, "nearest_neighbours_Å": {"Al–O": 1.91, "Ru–O": 1.95, "Ba–O": 2.78}, "neighbours": {"Ba1": "12 O (6 at 2.86, 3 at 2.92 and 3 at 2.97 Å) [BaO₁₂ anticuboctahedron]", "Ba2": "12 O (3 at 2.78, 6 at 2.86 and 3 at 2.94 Å) [BaO₁₂ cuboctahedron]", "Al1": "6 O at 1.94 Å [AlO₆ octahedron]", "Al2": "6 O at 1.91 Å [AlO₆ octahedron, angles 84 to 96°]", "Ru": "6 O (3 at 1.95 and 3 at 1.98 Å) [RuO₆ octahedron, angles 80 to 96°]", "O1 and O2": "1 Al at 1.91 to 1.94 Å, 1 Ru at 1.95 to 1.98 Å (Al–O–Ru 82 to 177°) and 4 Ba at 2.78 to 2.97 Å"}, "shortest_distances_of_other_pairs_Å": {"Al–Ru": 2.56, "Ba–Ru": 3.37, "Ba–Al": 3.45, "Ba–Ba": 3.91}, "lowest_mixture_of_other_formulas": [{"formula": "BaAl2O4", "space_group": "P6_3", "share_of_atoms": 0.35, "formation_energy_eV_per_atom": -3.326, "structure_is_from": "the Materials Project"}, {"formula": "Ba5Ru3O12", "space_group": "Pnma", "share_of_atoms": 0.333, "formation_energy_eV_per_atom": -2.221, "structure_is_by_analogy": true}, {"formula": "Ba4Ru3O12", "space_group": "R-3m", "share_of_atoms": 0.317, "formation_energy_eV_per_atom": -2.063, "structure_is_from": "our own calculations"}], "energy_above_that_mixture_meV_per_atom": -1}, "structure": {"cell": {"a": 5.692, "c": 27.899}, "sites": [["Ba", "6c", 0, 0, 0.1286], ["Ba", "6c", 0, 0, 0.2857], ["Al", "3a", 0, 0, 0], ["Al", "3b", 0, 0, 0.5], ["Ru", "6c", 0, 0, 0.4084], ["O", "18h", 0.1487, 0.8513, 0.4563], ["O", "18h", 0.1635, 0.8365, 0.039]], "relaxed_in": "r²SCAN", "before_relaxation": {"source": "a calculated one from the Alexandria database", "space_group": "R-3m", "cell": {"a": 5.762, "c": 28.309}, "sites": [["Ba", "6c", 0, 0, 0.1279], ["Ba", "6c", 0, 0, 0.2861], ["Al", "3a", 0, 0, 0], ["Al", "3b", 0, 0, 0.5], ["Ru", "6c", 0, 0, 0.4089], ["O", "18h", 0.149, 0.851, 0.4566], ["O", "18h", 0.1628, 0.8372, 0.0391]]}}, "notes_on_the_results": {"notes": ["Through its 12 O, Ba1 shares faces with 7 Ba, 4 Al and 3 Ru, and corners with 9 Ba and 3 Ru. Through its 12 O, Ba2 shares faces with 7 Ba, 3 Al and 4 Ru, and corners with 9 Ba and 3 Al. Through its 6 O, Al1 shares faces with 8 Ba, and corners with 6 Ru. Through its 6 O, Al2 shares faces with 6 Ba and 2 Ru, and corners with 6 Ba. Through its 6 O, Ru shares faces with 7 Ba and 1 Al, and corners with 3 Ba and 3 Al.", "Another structure of this formula, one from our own calculations in space group P-3m1, lies 1 meV per atom below the crystal, which counts as a tie, and has nearly the same volume.", "The band gap is direct, at the zone-boundary point k = (0.5, 0, 0.5). Here k is in the reciprocal axes of the conventional cell.", "Without a U, the gap in r²SCAN of a compound with moments on an open d shell can be several times too narrow."]}, "run_times": {"relaxation_and_ground_state": ["The learned potential PET-MAD, first guess at the structure, which DFT may not use (20 atoms): 12 s on 4 vCPUs (AMD EPYC).", "r²SCAN single point, 6 runs (20 atoms): from 7 s (49 k-points, light settings) to 15 s (49 k-points, spin-polarised, light settings) on 4 vCPUs (AMD EPYC), summing to 72 s.", "r²SCAN single point, 11 runs (spin-polarised): from 9 s (40 atoms, 25 k-points, light settings) to 19 s (40 atoms, 98 k-points) on 16 vCPUs (AMD EPYC), summing to 2.5 min.", "r²SCAN relaxation, 3 runs (spin-polarised): from 11 s (40 atoms, 16 k-points, 6 steps) to 16 s (20 atoms, 108 k-points, 7 steps) on 16 vCPUs (AMD EPYC), summing to 39 s.", "r²SCAN single point with band energies, 3 runs (20 atoms, 196 k-points, spin-polarised): from 21 s (bands at 12 k-points) to 27 s (bands at 47 k-points) on 16 vCPUs (AMD EPYC), summing to 74 s.", "Together these used 76 vCPU-minutes."]}}